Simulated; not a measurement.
{"formula": "Zn3O(SO4)2", "space_group": "P2_1/m", "property": "Bader charges", "method": {"name": "r²SCAN, with Bader's analysis of the density", "program": "our DFT code", "known_error": "In our tests on over 100 crystals, our DFT code's and VASP's mean charges of an element differed by 0.01 e in the median, and by about 0.3 e at most, in perchlorates, where our DFT code's match a calculation with all the electrons."}, "notes": ["Sites are numbered by element in the order of the structure's list, and are given only where an element's atoms differ by 0.05 e or more.", "A Bader charge is not an oxidation state: in a salt it's usually smaller, and in an alloy it also counts how the atoms share the space.", "Our own script averages the atoms' charges, and gives any maximum of the density on a bond between two like atoms of a non-metal or metalloid to those atoms.", "The remaining notes are on the crystal's structure and ground state.", "The gap in r²SCAN is typically 20 to 30% too narrow, by our tests."], "structure": {"cell": {"a": 7.397, "b": 6.651, "c": 7.934, "beta": 117.83}, "sites": [["Zn", "2a", 0, 0, 0], ["Zn", "2e", 0.1662, 0.25, 0.7778], ["Zn", "2e", 0.3743, 0.25, 0.2572], ["S", "2e", 0.5556, 0.25, 0.7143], ["S", "2e", 0.8489, 0.25, 0.3], ["O", "2e", 0.1301, 0.25, 0.008], ["O", "2e", 0.3983, 0.25, 0.5135], ["O", "2e", 0.4529, 0.25, 0.8351], ["O", "2e", 0.6333, 0.25, 0.2556], ["O", "2e", 0.9775, 0.25, 0.506], ["O", "4f", 0.1085, 0.5698, 0.7869], ["O", "4f", 0.3108, 0.5703, 0.2422]], "relaxed_in": "r²SCAN", "starting_structure": "a measured one from the Crystallography Open Database"}, "values": {"mean_charges_e": {"Zn": 1.44, "S": 4.12, "O": -1.4}, "charges_of_unlike_sites_e": {"Zn1": 1.41, "Zn2": 1.46, "Zn3": 1.46, "O1": -1.25, "O2": -1.4, "O3": -1.4, "O4": -1.43, "O5": -1.42, "O6": -1.42, "O7": -1.42}, "mean_basin_volumes_Å3": {"Zn": 9.8, "S": 3.5, "O": 15.1}}, "ground_state": {"method": "r²SCAN", "program": "our DFT code", "energy_above_hull_meV_per_atom": 6, "magnetic_order": "none"}, "run_times": {"this_property": ["Our DFT code, r²SCAN single point with Bader charges (28 atoms, 120 k-points): 36 s on 16 vCPUs (Intel Xeon)."]}}